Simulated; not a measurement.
{"formula": "HgNp2Cl6", "space_group": "C2/m", "property": "Mössbauer parameters", "of": {"nucleus": "237Np"}, "method": {"name": "r²SCAN+rVV10", "program": "dft", "known_error": "In our tests its isomer shifts missed 6 measured ones by 6 mm/s on average, of a range of 92."}, "notes": ["The parameters are for atoms at rest. They are calculated with harder PAW data than usual. Velocities are for the γ ray of 59.54 keV. The coupling is eQVzz, for the ground level's tabulated quadrupole moment Q of +3886 mb (Stone, IAEA, INDC(NDS)-0833, 2021).", "The isomer shift is against NpAl₂, from the density at the nucleus by a straight line that is fitted to the measured shifts of 6 sites. So few sites, of which only one is in a metal, make the known error itself unsure. The one of Np(VI) was missed by 16 mm/s when it was left out of the fit. We haven't compared this nucleus's calculated couplings with measured ones.", "Spin–orbit coupling is left out, which can move the gradients at and beside Hg and Np. In our tests it moved some heavy elements' by next to nothing, and Bi's in Bi₂Se₃ by over half.", "The gradients are those of the magnetic state, whose order, uneven filling of the orbitals or slight distortion can give a site a gradient or an asymmetry that the structure's symmetry forbids.", "The remaining notes are on the crystal's structure and ground state.", "A partly filled 5f shell has several states in r²SCAN, and a calculation can end in one that is up to 0.1 eV per atom above the lowest, with another gap and another ranking of the magnetic orders. An order of the 5f electrons can distort a crystal far more here than it really does: in our tests it strained a cubic one by 3.5%.", "The ground state's moments on neptunium are the spins alone, without the orbital moments that spin–orbit coupling brings. The real moments on neptunium, and their order, may be quite different, or they may vanish.", "r²SCAN puts the filled 5f levels of neptunium too high and the empty ones too low, so the real gap may be much wider than r²SCAN's, as it was by 1.5 to 2 eV in our tests of three dioxides.", "With spin–orbit coupling a gap in r²SCAN+rVV10 is usually too narrow, so it needn't be nearer the real one than the gap without.", "r²SCAN+rVV10 can choose the wrong magnetic order, or give one to a crystal that really has none."], "values": {"sites": {"Np": {"isomer_shift_mm_per_s": 29, "quadrupole_coupling_mm_per_s": null}}}, "structure": {"cell": {"a": 8.218, "b": 11.258, "c": 6.436, "beta": 100.46}, "sites": [["Hg", "2a", 0, 0, 0], ["Np", "4h", 0, 0.3114, 0.5], ["Cl", "4i", 0.3944, 0, 0.2419], ["Cl", "8j", 0.2468, 0.3143, 0.2583]], "relaxed_in": "r²SCAN+rVV10", "starting_structure": "a calculated one from the Alexandria database"}, "ground_state": {"method": "r²SCAN+rVV10", "program": "dft", "energy_above_hull_meV_per_atom": 210, "magnetic_order": "antiferromagnetic"}, "notes_on_the_results": {"notes": ["At Np the calculation gives a quadrupole coupling eQVzz of −37.34 mm/s, from Vzz = −19.1 at 66° to its shortest bond (to Cl) and η = 0.69, with Vzz in 10²¹ V/m².", "No quadrupole coupling is given as a value, since the f shell may be partly filled, and this calculation can't be relied on for which of its orbitals are filled.", "No hyperfine field is given, since at Np it usually comes mostly from the 5f electrons' orbital moment, which needs spin–orbit coupling.", "The remaining notes are on the crystal's structure and ground state.", "The crystal's relaxation began in space group P-31m with 9 atoms in the primitive cell, and didn't keep that symmetry."]}, "run_times": {"this_property": ["r²SCAN+rVV10 single point with electric field gradients (18 atoms, 96 k-points, spin-polarised, 800 eV cutoff): 9.1 min on 16 vCPUs (Intel Xeon)."]}}